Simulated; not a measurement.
{"formula": "TeS2", "space_group": "C2", "property": "piezoelectric response", "method": {"name": "r²SCAN+rVV10, from the Berry phases and stresses of strained cells, the Born charges and the vibrations at Γ, at 0 K, with the response to a field in r²SCAN", "program": "dft", "known_error": "In our tests of r²SCAN on three crystals like wurtzite, d₃₃ was 2 to 20% from the measured one, and a soft crystal's coefficients, or those whose electrons' and atoms' parts largely cancel, can be much further off."}, "notes": ["The coefficients are the independent ones of one domain, in Voigt's notation, with x along a and y in the plane of a and b. e is for a held strain, and d for a free crystal.", "The values leave out spin–orbit coupling.", "The remaining notes are on the crystal's structure and ground state.", "The gap in r²SCAN+rVV10 is typically 20 to 30% too narrow, by our tests."], "structure": {"cell": {"a": 7.885, "b": 4.171, "c": 4.919, "beta": 89.94}, "sites": [["Te", "2a", 0, 0, 0], ["S", "4c", 0.097, 0.6262, 0.6438]], "relaxed_in": "r²SCAN+rVV10", "starting_structure": "a guess, made by putting other elements into another crystal's structure, and relaxing or resizing it with learned potentials"}, "values": {"largest_longitudinal_e_C_per_m2": 1.46, "largest_longitudinal_d_pC_per_N": 116, "largest_shear_d_pC_per_N": 157, "size_of_hydrostatic_d_pC_per_N": 37.1, "largest_longitudinal_g_mV_m_per_N": 426, "largest_thickness_coupling_k2_percent": 47.1, "largest_shear_thickness_coupling_k2_percent": 38.1, "largest_clamped_film_e31f_C_per_m2": 1.1, "largest_harvesting_figure_GPa": 9.6, "e_C_per_m2": {"e14": 0.04, "e16": 0.15, "e21": 0.09, "e22": -1.46, "e23": -0.45, "e25": 0.18, "e34": -0.34, "e36": 0.06}, "d_pC_per_N": {"d14": 14.5, "d16": 33.0, "d21": 70.9, "d22": -116, "d23": 8.1, "d25": -49.2, "d34": -19.9, "d36": -15.1}, "elastic_constants_GPa": {"C11": 16.8, "C12": 9.6, "C13": 16.4, "C22": 22.1, "C23": 18.4, "C33": 84.9, "C44": 23.9, "C55": 13.6, "C66": 8.7, "C15": 2.4, "C25": -5.6, "C35": 3.3, "C46": -9.4}}, "ground_state": {"method": "r²SCAN+rVV10", "program": "dft", "energy_above_hull_meV_per_atom": 52, "magnetic_order": "none"}, "notes_on_the_results": {"notes": ["The longitudinal e is largest in size along b, at −1.46 C/m². Of that, −0.50 comes from the electrons with the atoms held, and −0.96 from the atoms' shifts, to which the vibration at 164 cm⁻¹ (71% S and 29% Te, by kinetic energy) gives −0.81.", "A plate's most nearly longitudinal thickness vibration has a coupling k² of up to 47.1%, with the plate's normal along b. Along it, the static permittivity with the cell held is 12.3, and the stiffness against stretching is 22 GPa. A shear thickness vibration's k² is up to 38.1%, with the normal along (x, y, z) = (−0.68, 0.72, 0.14). Its motion is along (x, y, z) = (0.75, 0.61, −0.24), with an e of 0.45 C/m² in size and a stiffness at zero field of 3.9 GPa. The static permittivity along that normal is 9.6.", "In a film that its substrate holds in the plane, the transverse coefficient e₃₁,f, which is the charge on its faces for a stretch in the plane, is up to 1.10 C/m² in size, with the film's normal along (x, y, z) = (−0.58, 0.65, 0.49). With that normal, e₃₁,f is −1.10 C/m² for a stretch along (x, y, z) = (0.37, 0.75, −0.54), against +0.07 for one across that. Of the −1.10, −0.48 comes from the electrons with the atoms held, and −0.62 from the atoms' shifts, to which the vibration at 164 cm⁻¹ (71% S and 29% Te, by kinetic energy) gives −0.64. The harvesting figure e₃₁,f²/ε is up to 9.6 GPa, with the normal along (x, y, z) = (−0.71, 0.58, 0.39), where e₃₁,f is 1.04 C/m² in size and the film's relative permittivity is 12.6.", "In size, the largest longitudinal d is 116 pC/N, along b. The largest voltage coefficient g of a plate with electrodes on its faces, which is d over the free crystal's permittivity, both along its normal, is 426 mV m/N, along b. The largest shear coefficient of any cut is 157 pC/N in size, with the field along (x, y, z) = (−0.53, 0.83, 0.19), and the shear in a plane that contains the field. The hydrostatic coefficient, which is the polarisation that an equal pressure on all sides gives, is 37.1 pC/N in size. For a field along the polar axis, in whichever sense gives the larger result, the least of the three principal strain coefficients is −79.4 pC/N."]}, "run_times": {"this_property": ["r²SCAN+rVV10 finite-difference Γ-point phonons with their ground state (3 atoms, 200 k-points): 18 s on 16 vCPUs (AMD EPYC).", "r²SCAN DFPT permittivity and Born charges with their ground state (3 atoms, 200 k-points, 900-point k-mesh for the density and further k-points of its own for the field's response): 61 s on 4 vCPUs (AMD EPYC).", "r²SCAN+rVV10 single point with Berry-phase polarisation, 9 runs (3 atoms, 448 k-points): 23 to 42 s each on 4 vCPUs (AMD EPYC), summing to 5.0 min.", "Together these used 29 vCPU-minutes."]}}